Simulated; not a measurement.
{"formula": "Tc2Al", "space_group": "I4/mmm", "property": "relaxed structure and formation energy", "method": {"name": "r²SCAN", "program": "dft", "known_error": "On alloys and other crystals with few anions or none in our tests, it missed measured formation enthalpies by 0.05 eV per atom and volumes by 1.5% on average. Its competing phases and elements may have used one too. Put on one zero, their energies agreed within 0.13 meV per atom in nine of ten, but about one magnetic run in fifty ended in another state."}, "notes": ["A learned potential took the relaxation's first steps, and DFT finished it. No distortion of lower symmetry was looked for, except any that an order of spins or orbitals brings, so the crystal may be unstable against one.", "The hull is built from a list of measured and predicted phases of these elements, in the same method. Most of those were relaxed by a learned potential and then loosely by DFT, which in a few left the potential's cell as it was.", "In our tests the cohesive energies of 22 transition metals missed by 0.4 eV per atom on average, and a compound carries its elements' errors in proportion.", "The density takes Tc's mass number as 98.", "The states at the Fermi level are averaged over about 0.1 eV.", "The formation energy is relative to hcp Tc and fcc Al.", "Our list of phases has no other structure of this formula, so none was compared.", "Technetium has no stable isotope, so this crystal is radioactive."], "structure": {"cell": {"a": 2.969, "c": 9.469}, "sites": [["Tc", "4e", 0, 0, 0.3304], ["Al", "2a", 0, 0, 0]], "relaxed_in": "r²SCAN", "before_relaxation": {"source": "a calculated one from the Materials Project", "space_group": "I4/mmm", "cell": {"a": 2.975, "c": 9.442}, "sites": [["Tc", "4e", 0, 0, 0.3301], ["Al", "2a", 0, 0, 0]]}}, "values": {"formation_energy_eV_per_atom": -0.46, "energy_above_hull_meV_per_atom": 0, "cohesive_energy_eV_per_atom": 5.83, "band_gap_eV": 0.0, "states_at_fermi_level_per_eV_per_atom": 0.57, "unenhanced_sommerfeld_coefficient_mJ_per_K2_per_mol_of_atoms": 1.35, "density_g_per_cm3": 8.87, "volume_Å3_per_atom": 13.91, "magnetic_order": "none", "dimensions_of_bonding": 3, "is_polar": false, "nearest_neighbours_Å": {"Tc–Tc": 2.59, "Tc–Al": 2.64}, "neighbours": {"Tc": "9 Tc (4 at 2.59, 4 at 2.97 and 1 at 3.21 Å) and 4 Al at 2.64 Å [1 more Al at 3.13 Å]", "Al": "8 Tc at 2.64 Å and 4 Al at 2.97 Å"}, "lowest_mixture_of_other_formulas": [{"formula": "Tc4Al3", "space_group": "I4/mmm", "share_of_atoms": 0.778, "formation_energy_eV_per_atom": -0.447, "structure_is_from": "Alexandria"}, {"formula": "Tc", "share_of_atoms": 0.222}], "energy_above_that_mixture_meV_per_atom": -112}, "measured": ["Measured: density 8.895 g/cm³ (X-ray)."], "notes_on_the_results": {"notes": ["The relaxed crystal is itself among the listed phases, one from the Materials Project, and the Materials Project or the COD lists a sample in its space group.", "No lower state came from starting with parallel spins."]}, "run_times": {"relaxation_and_ground_state": ["r²SCAN single point, 4 runs (3 atoms): from 4 s (800 k-points, light settings) to 6 s (800 k-points, spin-polarised, light settings) on 4 vCPUs (AMD EPYC), summing to 20 s.", "r²SCAN relaxation (3 atoms, 972 k-points, 6 steps): 8 s on 4 vCPUs (AMD EPYC).", "r²SCAN relaxation (3 atoms, 6,561 k-points, 6 steps): 12 s on 16 vCPUs (AMD EPYC).", "r²SCAN single point with band energies (3 atoms, 1,125 k-points, bands at 544 k-points): 9 s on 4 vCPUs (AMD EPYC).", "Together these used 5.7 vCPU-minutes."]}}